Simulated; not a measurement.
{"step": "WBr5* → WBr4* + Br*", "covered_by": "W*, 23 in the cell, or 18.5 a nm²", "face": "tetragonal WSi₂(112)", "about": "Part of a network of reactions for the thermal atomic layer deposition of WSi2 on itself. The slab was cut from the crystal at rev-vdW-DF2's lattice (a = 3.226, c = 7.858 Å), and is 8.4 Å thick, with its lowest 57% of atoms held and Si outermost. In rev-vdW-DF2 it had the lowest surface energy of 19 endings of 9 low-index faces that aren't polar, each in its smallest cell, at chemical potentials midway between those of the film's equilibria with its two neighbouring solids. In rev-vdW-DF2's tests of this slab with Cl, CO and an adatom, a finer k-mesh than the energies' moved an energy of adsorption by up to 0.005 eV (0.3%), a wider cell (where the site was the same) by 0.04 eV (2.4%), and more held layers by 0.09 eV (5.5%), where the percentages are of those energies' mean size. Its outer atoms shift off their symmetric places, in patterns that lie within 0.02 eV a cell of one another. The film is taken to be this form of the crystal, though it may grow in another, or be amorphous.", "method": "Plane-wave PAW DFT in our DFT code. rev-vdW-DF2 made the structures and vibrations, from starts that learned potentials proposed, and r²SCAN+rVV10, optB88-vdW and RPBE are single points on those structures. optB88-vdW is close kin to rev-vdW-DF2, so their agreement shows little. RPBE has no dispersion, so it binds large fragments too weakly, to the slab and to each other. A star marks what is adsorbed. Energies are electronic, with no zero-point energy unless they say so. PET-MAD ran with D3 dispersion. The slab is W24Si60, with its lowest 48 atoms held, in a cell of 1.24 nm² by 27.5 Å, with a dipole correction. Its k-mesh is 2×2 shifted for structures and 3×3 for energies, which are extrapolated from a Gaussian smearing of 0.2 eV. Each energy had a search for lower electronic states. rev-vdW-DF2's also tested for a magnet, and the other methods have spin only where it found one. In a bond or a structure the slab's atoms are marked (s) and the layer's (l), and z is from the slab's highest atom under the layer alone. Atoms count as bonded within 1.22 times the sum of their covalent radii plus 0.1 Å, and hollows of different stacking aren't told apart. Wavenumbers are with the slab held still, so by the reduced mass the stretch of a bond to one of its atoms is too low, by up to about half where that atom is much the lighter. The layer is held still too, so the stretch of a heavy atom's bond to one of its light atoms can be several times too low. The layer serves as the surface. Its atoms stay near their places in the lowest arrangement found in which all touch the slab, and none of the slab's moves by over about 1.8 Å. Each energy is taken against that layer alone. Whatever the equation names is added to the whole layer. Whether such a layer would form, or last at a process's temperature, isn't tested here. Each reactant and product is at its lowest found, in a cell of its own with the whole layer.", "the_layer_alone_in_rev-vdW-DF2": {"copies_by_their_bonds": {"W to 1 Si": 8, "W to 5 Si and 2 W": 5, "W to 2 Si": 4, "W to 3 Si and 1 W": 3, "W to 2 Si and 1 W": 2, "W to 5 Si and 1 W": 1}, "contacts_of_bonding_length_between_copies": {"W–W": 73}}, "search": "The learned potential PET-MAD began 18 scans and 40 guesses with the bonds half made, and refined the lowest. DFT tried 4 of its lowest paths, and a lower one may exist. Moves between sites are taken to be faster than the step.", "known_errors": ["Against 15 barriers of small molecules on Ru, Rh, Ir and NiAl, derived from measurements (three are those of functionals that match molecular beams, one of them RPBE), the mean absolute error was 0.41 eV (46% of the mean size) in rev-vdW-DF2, 0.50 (55%) in r²SCAN+rVV10, 0.35 (39%) in optB88-vdW and 0.16 (18%) in RPBE. On average rev-vdW-DF2 put the 7 from the gas 0.56 eV (77%) too low, the 5 splittings on the surface 0.29 eV (31%) too low and the 3 recombinations 0.28 eV (22%) too high. In rev-vdW-DF2, 29 differences between them of over 0.2 eV (0.87 on average) were 58% off, and 86% had the right sign. So rev-vdW-DF2 missed our pass mark (0.2 eV and 25%, with differences under 50% off and 85% right in sign). RPBE met it. Trends between faces are barely tested. No measured case had a halogen, a precursor or a large ligand, or was on Mo or a silicide.", "In all 26 whole reactions that were checked against tabulated enthalpies (of metal halides, carbonyls and RuO₄), all four methods put the way from the gaseous precursor to the film too far uphill, by a mean 1.6 to 1.9 eV a molecule (47% to 57% of the mean size). Their spread doesn't show this error, and how it's shared among the steps is unknown.", "That check is of clean faces. Among spectators only two values were checked, water's binding among O on Ru and CO's barrier to burning among O on Rh (with 0.44 of a layer, against the measured 0.5), and the mean absolute error was 0.18 eV (20% of the mean size) in rev-vdW-DF2, 0.33 (37%) in r²SCAN+rVV10, 0.18 (21%) in optB88-vdW and 0.27 (30%) in RPBE. These are too few for a pass.", "A lower arrangement may exist. A fragment that is no step's reactant has seldom had such a start.", "Of 161 random states and tops on covered faces, a search twice as long from another seed found one lower by over 0.1 eV for 29 (18%), by 1.12 eV at most, and only a higher one for 25. It found one for 1 of the 2 that had none.", "In 14 random cases with no spin in the narrower cells, VASP's r²SCAN+rVV10 gave the saddles' heights over their two ends within 0.008 eV of this program's on average (1.0% of their mean size), and 0.04 eV at worst."], "outcome": "On the lowest proposed path DFT found no saddle, and its start relaxed straight to the products. The top is no stationary point: DFT relaxed it with its reacting coordinates held where PET-MAD's path was highest, and with springs on any other bond within the adsorbate that was about to part.", "top_above_the_free_molecule_eV": {"covered": {"rev-vdW-DF2": -9.13, "r²SCAN+rVV10": -10.02, "optB88-vdW": -9.01, "RPBE": -7.14, "range": "2.88 eV, 33% of their mean size (1.01 eV without RPBE)", "signs": "agree"}, "clean": {"rev-vdW-DF2": -3.3, "r²SCAN+rVV10": -3.66, "optB88-vdW": -3.29, "RPBE": -1.77}}, "in_rev-vdW-DF2": {"apart": {}, "along_the_path": {"top": {"eV_against_the_top_on_the_structures_mesh": 0.0, "parting_W1–Br5_Å": 3.23, "bonded": "W to 4 W; Br to 2 W (×4)"}, "after": {"eV_against_the_top_on_the_structures_mesh": -0.12, "parting_W1–Br5_Å": 3.67, "bonded": "W to 4 W; Br to 2 W (×4)"}}, "at_the_top": {"bonds_to_the_slab_Å": {"W1–W(l)": [2.59, 2.69, 2.69, 2.87], "Br2–W(l)": [2.6, 2.72], "Br3–W(l)": [2.58, 2.79], "Br5–W(l)": [2.52, 2.8], "Br6–W(l)": [2.59, 2.66]}, "own_bonds_Å": {"W1–Br2": 2.85, "W1–Br3": 2.84, "W1–Br4": 2.54, "W1–Br6": 2.84}, "bader_charge_e": -1.69, "bader_charges_e": {"W1": 0.66, "Br2": -0.45, "Br3": -0.47, "Br4": -0.52, "Br5": -0.46, "Br6": -0.45}, "work_function_eV": {"the_layer_alone": 4.53, "with_it": 4.97}, "wavenumbers_cm-1": "42 48 53 57 64 71 75 90 93 100 112 123 124 160 169 177 178 214", "structure_Å": "W1 0.00 0.00 4.06; Br2 -2.75 0.28 4.77; Br3 -0.37 -2.79 4.44; Br4 0.20 0.18 6.58; Br5 -0.36 3.17 4.52; Br6 2.73 -0.69 4.40; W(l) -0.62 1.67 2.17; W(l) 0.39 -0.91 1.36; W(l) 1.93 0.85 2.38; W(l) -1.94 -1.28 2.70; W(l) -3.69 1.20 2.53; W(l) -0.56 -3.86 2.09; W(l) -0.87 4.39 2.38; W(l) 3.16 -1.68 2.05"}}, "notes": ["WBr5* has no energy on this layer, as no state was found in which both stay whole.", "Past the top further bonds part, to give WBr3* + 2 Br*, so the path doesn't end at the equation's products."], "doubts": ["Some of these results are doubtful; see the notes after them."], "notes_on_the_results": {"doubts": ["The layer itself may not last. In rev-vdW-DF2 a structure of it in which a copy rose out of contact with the slab lay 0.14 eV lower, and was set aside."]}, "run_times": ["a search for a fragment's layers with the learned potential PET-MAD (112 atoms): 5,081 s on 16 vCPUs (AMD EPYC).", "anneals by molecular dynamics, and relaxations with a learned potential, and not DFT (107 atoms): 39 s on one shared H100.", "relaxations with a learned potential, and not DFT (107 atoms): 2 s on one shared H100.", "rev-vdW-DF2 relaxation of a slab in our DFT code, 5 runs (107 atoms): 149 to 256 s each on 16 vCPUs (AMD EPYC, Intel Xeon).", "rev-vdW-DF2 single point on a slab in our DFT code, with a search for lower electronic states, 4 runs (107 to 113 atoms): 27 to 498 s each on 16 vCPUs (AMD EPYC).", "a search for a fragment's poses with the learned potential PET-MAD (113 atoms): 2,127 s on 16 vCPUs (Intel Xeon).", "a search for a step's saddles with the learned potential PET-MAD (113 atoms): 787 s on 16 vCPUs (AMD EPYC).", "rev-vdW-DF2 search for a saddle and its ends in our DFT code, with the learned potential PET-MAD choosing the steps (113 atoms): 3,006 s on 16 vCPUs (Intel Xeon).", "r²SCAN+rVV10 single point on a slab in our DFT code, with a search for lower electronic states, 2 runs (107 to 113 atoms): 184 to 396 s each on 16 vCPUs (AMD EPYC, Intel Xeon).", "optB88-vdW single point on a slab in our DFT code, with a search for lower electronic states, 2 runs (107 to 113 atoms): 53 to 107 s each on 16 vCPUs (AMD EPYC, Intel Xeon).", "RPBE single point on a slab in our DFT code, with a search for lower electronic states, 2 runs (107 to 113 atoms): 47 to 72 s each on 16 vCPUs (AMD EPYC, Intel Xeon).", "rev-vdW-DF2 force constants of an adsorbate by finite differences in our DFT code (113 atoms): 678 s on 16 vCPUs (AMD EPYC)."]}